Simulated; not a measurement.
{"formula": "BiInS", "space_group": "Pnma", "property": "orbital make-up of the electronic states", "method": {"name": "r²SCAN+rVV10, with Löwdin's projections of the states", "program": "our DFT code", "known_error": "In our tests on 61 crystals, our DFT code and VASP agreed within 0.05 eV on a centre and 1 point on a share nine times in ten, but another choice of orbitals often changes a share by 10 to 60% of itself, and typically moves a centre by 0.1 eV, or by 0.3 for an early metal's d and 0.7 for a metal's p."}, "notes": ["Our DFT code projects the states on free atoms' orbitals, made orthogonal by Löwdin's method, and our own script averages over energy, so counts and shares are approximate.", "A shell's centre is the mean energy of the middle 80% of its filled states, over all its element's atoms, and its marks are the means around their 10% and 90% points. Its count includes its share of the bonds, so a formally empty shell has one too.", "Energies are from the valence-band top, and states are counted down to −17 eV. A shell may have gaps between its marks, so its centre is a mean and needn't be a level. Weight in a distant band can pull a mark far out, and the centre too.", "The shares of the highest filled and the lowest empty state are means over any states that are degenerate with them. Those within 0.3 eV can differ, since a flatter band nearby can outweigh that state.", "The rest of the states lies in shells that aren't named, such as most elements' outer s, or in no orbital, as between the atoms.", "These states are calculated without spin–orbit coupling, which would split Bi 6p and In 5p, and could mix or swap the make-up of the band edges.", "The remaining notes are on the crystal's structure and ground state.", "The ground state's two gaps alone don't show whether spin–orbit coupling has inverted the bands.", "Without spin–orbit coupling, the gap in r²SCAN+rVV10 of a compound of Pb, Bi or Po can be far wider than the real one, as it is in PbTe and Bi₂Te₃.", "With spin–orbit coupling a gap in r²SCAN+rVV10 is usually too narrow, unless the bands are inverted, so it needn't be nearer the real one than the gap without."], "caution": "The crystal's structure or ground state is in some doubt; see the notes after the results.", "values": {"filled_shells": {"Bi 6s": {"electrons_per_atom": 1.8, "centre_eV": -10.19, "lower_mark_eV": -11.9, "upper_mark_eV": -5.6}, "Bi 6p": {"electrons_per_atom": 3.1, "centre_eV": -1.94, "lower_mark_eV": -5.8, "upper_mark_eV": -0.5}, "In 5s": {"electrons_per_atom": 1.1, "centre_eV": -5.58, "lower_mark_eV": -11.2, "upper_mark_eV": -1.6}, "In 5p": {"electrons_per_atom": 1.5, "centre_eV": null, "lower_mark_eV": null, "upper_mark_eV": -1.3}, "S 3p": {"electrons_per_atom": 4.7, "centre_eV": -3.22, "lower_mark_eV": -5.8, "upper_mark_eV": -1.4}}, "shares_within_0.3_eV_of_the_valence_band_top_percent": {"Bi 6p": 80, "S 3p": 9, "In 5p": 4, "Bi 6s": 3, "In 5s": 2, "the rest": 2}, "shares_within_0.3_eV_of_the_conduction_band_bottom_percent": {"Bi 6p": 39, "In 5s": 22, "In 5p": 13, "S 3p": 9, "Bi 6s": 6, "the rest": 11}, "shares_of_the_highest_filled_state_percent": {"Bi 6p": 95, "In 5p": 3, "S 3p": 1, "the rest": 1}, "shares_of_the_lowest_empty_state_percent": {"Bi 6p": 40, "In 5s": 22, "In 5p": 13, "Bi 6s": 7, "S 3p": 6, "the rest": 13}}, "structure": {"cell": {"a": 17.024, "b": 4.121, "c": 4.923}, "sites": [["Bi", "4c", 0.0358, 0.25, 0.1834], ["In", "4c", 0.1755, 0.25, 0.856], ["S", "4c", 0.314, 0.25, 0.043]], "relaxed_in": "r²SCAN+rVV10", "starting_structure": "a guess, made by putting other elements into another crystal's structure, and relaxing or resizing it with learned potentials"}, "ground_state": {"method": "r²SCAN+rVV10", "program": "our DFT code", "energy_above_hull_meV_per_atom": 0, "magnetic_order": "none"}, "notes_on_the_results": {"notes": ["Part of In 5p lies far down, among the s bands, which pull its lower mark down to −13.0 eV, and can pull its centre too, which comes out at −5.34 eV, so neither is given as a value.", "The remaining notes are on the crystal's structure and ground state.", "Learned potentials relaxed some other structures of this formula and put them higher, and DFT didn't calculate them, so one may still be lower."]}, "run_times": {"this_property": ["Our DFT code, r²SCAN+rVV10 single point with density of states (12 atoms, 126 k-points, 616-point k-mesh for the density of states): 30 s on 16 vCPUs (AMD EPYC)."]}}